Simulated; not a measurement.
{"formula": "BaBi4O6Br2", "space_group": "I4/mmm", "property": "Seebeck coefficient against doping and temperature", "of": {"carriers": "holes"}, "method": {"name": "Boltzmann equation at a constant relaxation time, on HSE06's bands with spin–orbit coupling, as our own script fitted them to its levels and r²SCAN's", "program": "The DFT code and BoltzTraP2 26.3.1", "known_error": "In our tests on five undoped semimetals at 300 K, it had the wrong sign in two, and missed the measured coefficients by 8 to 79 μV/K, while it gave another, Fe₂VAl, a false gap of about 1 eV. In later tests with the DFT code on ScAs and WSi₂, whose bands overlap by over 1 eV, it had the right signs, and missed their small coefficients by up to 7 μV/K. Our only test on a doped crystal whose bands overlap by over 0.1 eV in r²SCAN was Cu₃SbSe₄, which is really a semiconductor, and there it missed measured coefficients by up to 370 μV/K."}, "notes": ["BoltzTraP2 interpolated the bands from 112 k-points that symmetry leaves distinct, and misses further points near the edges by about 1 meV.", "The undoped values hang on the gap, and the coefficient above all on the assumption that electrons and holes have the same relaxation time.", "Each mass is that of one parabolic band with as many holes and the same conductivity or Seebeck coefficient. Those are of the holes alone, and count the undoped crystal's own among them.", "While one sign of carrier conducts, the coefficient depends on how the relaxation time changes with energy, and not on its length. The second set of values has scattering in proportion to the density of states, which in doped crystals missed measurements by more, nearly always falling short, and sometimes had the wrong sign.", "Doping only moves the Fermi level in the static crystal's bands, which is crude at 10²¹ per cm³. Phonon drag and polarons are left out, and whether the crystal can be so doped or so heated isn't calculated."], "caution": "Some of these results are doubtful; see the notes after them.", "values": {"net_doping_per_cm3": [1e+18, 1e+19, 1e+20, 1e+21], "seebeck_coefficient_microvolt_per_K": {"300 K": [-90, 16, 168, 89], "600 K": [-79, -64, 103, 150], "900 K": [-76, -71, -6, 166]}, "seebeck_coefficient_with_scattering_by_density_of_states_microvolt_per_K": {"300 K": [-163, -165, 25, 29], "600 K": [-130, -136, -158, 6], "900 K": [-104, -107, -130, -100]}, "seebeck_coefficient_by_axis_microvolt_per_K": {"a": {"300 K": [-87, 22, 169, 89], "600 K": [-79, -64, 106, 150], "900 K": [-76, -71, -5, 166]}, "c": {"300 K": [-168, -212, -156, 151], "600 K": [-92, -98, -124, 170], "900 K": [-65, -66, -75, 95]}}, "conductivity_over_relaxation_time_1e18_per_ohm_m_s": {"300 K": [0.66, 0.57, 1.9, 14], "600 K": [2.8, 2.6, 2.5, 13], "900 K": [5.9, 5.7, 5.0, 12]}, "conductivity_over_relaxation_time_by_axis_1e18_per_ohm_m_s": {"a": {"300 K": [0.95, 0.84, 2.8, 20], "600 K": [4.1, 3.9, 3.7, 19], "900 K": [8.7, 8.5, 7.4, 17]}, "c": {"300 K": [0.076, 0.047, 0.0076, 0.094], "600 K": [0.16, 0.15, 0.083, 0.11], "900 K": [0.2, 0.2, 0.16, 0.13]}}, "undoped_seebeck_coefficient_microvolt_per_K": {"300 K": -100, "600 K": -80, "900 K": -77}, "undoped_seebeck_coefficient_with_scattering_by_density_of_states_microvolt_per_K": {"300 K": -161, "600 K": -130, "900 K": -104}, "undoped_seebeck_coefficient_by_axis_microvolt_per_K": {"a": {"300 K": -98, "600 K": -80, "900 K": -77}, "c": {"300 K": -163, "600 K": -91, "900 K": -65}}, "undoped_conductivity_over_relaxation_time_1e18_per_ohm_m_s": {"300 K": 0.68, "600 K": 2.8, "900 K": 5.9}, "undoped_conductivity_over_relaxation_time_by_axis_1e18_per_ohm_m_s": {"a": {"300 K": 0.98, "600 K": 4.1, "900 K": 8.7}, "c": {"300 K": 0.081, "600 K": 0.16, "900 K": 0.21}}, "undoped_carriers_of_each_sign_per_cm3": {"300 K": 6.7e+18, "600 K": 3.2e+19, "900 K": 7.5e+19}, "fermi_level_below_the_valence_band_top_eV": {"300 K": [-0.06, -0.04, 0.02, 0.15], "600 K": [-0.1, -0.09, -0.03, 0.12], "900 K": [-0.15, -0.15, -0.1, 0.07]}, "conductivity_mass_in_electron_masses": {"300 K": [1.4, 1.4, 1.5, 2.1], "600 K": [1.9, 1.9, 1.9, 2.3], "900 K": [2.3, 2.3, 2.3, 2.6]}, "seebeck_mass_in_electron_masses": {"300 K": [1.6, 1.6, 1.7, 3.1], "600 K": [2.4, 2.4, 2.5, 3.1], "900 K": [2.8, 2.8, 2.8, 2.9]}, "highest_power_factor_over_relaxation_time_1e10_W_per_m_K2_s": {"300 K": 11, "600 K": 28, "900 K": 32}, "doping_at_that_power_factor_per_cm3": {"300 K": 1e+21, "600 K": 1e+21, "900 K": 1e+21}, "seebeck_coefficient_at_that_power_factor_microvolt_per_K": {"300 K": 89, "600 K": 150, "900 K": 166}, "with_a_coefficient_of_at_least_100_microvolt_per_K": {"highest_power_factor_over_relaxation_time_1e10_W_per_m_K2_s": {"300 K": 10}, "doping_at_that_power_factor_per_cm3": {"300 K": 7e+20}, "seebeck_coefficient_at_that_power_factor_microvolt_per_K": {"300 K": 101}}, "gap_of_these_bands_eV": 0.05}, "structure": {"cell": {"a": 3.965, "c": 32.34}, "sites": [["Ba", "2a", 0, 0, 0], ["Bi", "4e", 0, 0, 0.2878], ["Bi", "4e", 0, 0, 0.4146], ["O", "4d", 0, 0.5, 0.25], ["O", "8g", 0, 0.5, 0.0568], ["Br", "4e", 0, 0, 0.1643]], "relaxed_in": "r²SCAN+rVV10", "starting_structure": "a calculated one from the Materials Project"}, "ground_state": {"method": "r²SCAN+rVV10", "program": "dft", "energy_above_hull_meV_per_atom": 136, "magnetic_order": "none"}, "notes_on_the_results": {"notes": ["The bands are r²SCAN's, corrected by a fit to HSE06's own levels at 48 k-points. Near the edges the fit misses a point that is left out of it by about 9 meV, on average.", "The bands have a gap of 0.05 eV, against an overlap of 0.41 eV in r²SCAN with spin–orbit coupling. A narrow gap or an overlap can change much with the method, and these results with it.", "Within 0.3 eV of their top, the valence bands have maxima at the zone-boundary point k = (0.5, 0.5, 0) (one valley), at the zone-boundary point k = (0.5, 0.5, 0) (one valley, 0.06 eV lower), at the zone-boundary point k = (0.5, 0, 0.5) (2 valleys, 0.12 eV lower) and at a point near k = (0.36, 0, 0.99) (4 valleys, 0.28 eV lower). Here k is in the reciprocal axes of the conventional cell. Near the valence band's top the fit misses one of HSE06's own levels by 26 meV, so a valley there may be only the fit's, and the holes' masses and coefficients may be well off. Valleys with a barrier of under 15 meV between them count as one.", "If the real crystal has a gap, even HSE06 may leave it too narrow or closed, since the structure was relaxed without one, which can move the bonds that set it.", "The undoped crystal's own electrons and holes change the coefficient by 10 μV/K or more up to 10²⁰ per cm³ at 300 K, up to 10²⁰ at 600 K and up to 10²¹ at 900 K, and the second set's often at heavier doping and lower temperature too. Those values, of which some even have their sign reversed, hang on the gap, and on giving electrons and holes the same relaxation time.", "The values without an axis are for grains of all orientations side by side. It can conduct under 5% as well along c as it does at best, so the coefficient there is of little use, and a few carriers of the other sign can set it.", "The highest power factor is sought among the dopings of 10¹⁷ to 10²¹ per cm³ that give the coefficient the carriers' own sign, and leave the Fermi level within 0.5 eV of the gap. At 300, 600 and 900 K it is still rising at one of those limits. At 300 K its coefficient is under 100 μV/K in size, so the carriers' own conduction of heat would leave a poor thermoelectric.", "The remaining notes are on the crystal's structure and ground state.", "The ground state's bands, in r²SCAN+rVV10, touch or overlap only slightly, and that functional can close a real gap.", "Spin–orbit coupling takes the ground state's density of states at the Fermi level from 0.10 to 0.14 per eV per atom."]}, "run_times": {"this_property": ["r²SCAN single point, 2 runs (13 atoms): 7 s (49 k-points) and 24 s (324 k-points) on 4 vCPUs (Intel Xeon).", "r²SCAN single point with band energies, 2 runs (13 atoms, 200 k-points): 11 s (bands at 103 k-points) and 16 s (bands at 289 k-points) on 16 vCPUs.", "r²SCAN single point with band energies (13 atoms, 200 k-points, bands at 6 k-points): 23 s on 4 vCPUs (Intel Xeon).", "r²SCAN+SOC single point with band energies, 6 runs (13 atoms, 256 k-points): from 18 s (bands at 6 k-points) to 61 s (bands at 67 k-points) on 16 vCPUs, summing to 3.1 min.", "Gaussian-process model of a hybrid's correction to the bands, 4 runs: 1 to 2 s each on 4 vCPUs (AMD EPYC), summing to 5 s.", "HSE06+SOC single point with band energies, 3 runs (13 atoms, 25 k-points, light settings): from 68 s to 3.1 min (both of those: bands at 12 k-points) on 16 vCPUs, summing to 5.8 min.", "BoltzTraP2, band interpolation and Boltzmann transport (13 atoms, 7 bands, 112 irreducible k-points): 3 s on 4 vCPUs (AMD EPYC).", "BoltzTraP2, band interpolation and search for valleys (13 atoms, 7 bands, 112 irreducible k-points): 3 s on 4 vCPUs (AMD EPYC).", "Together these used 2.5 vCPU-hours."]}}